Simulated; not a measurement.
{"formula": "CoPd", "space_group": "P4/mmm", "property": "optical response and colour of a metal", "method": {"name": "r²SCAN", "program": "dft", "known_error": "In our tests on 21 metals, its reflectance near 633 nm missed the measured one by 4 percentage points in the median, but by 19 to 28 in copper, TiN and AuAl₂, and in an earlier test by 38 in VN."}, "notes": ["The spectrum is that of independent particles, without local fields or spin–orbit coupling. The free electrons' damping isn't calculated, but taken as 0.1 eV. The transitions between bands are smeared by 0.1 eV, and their lifetimes, which would smooth peaks and dips, are left out.", "A reflectance is a flat surface's at normal incidence, and the colour is that of its mirror reflection in daylight. They and ε are means over polarisations. The film is free-standing and has that mean ε, and the sunlight is AM1.5G. The sphere is far smaller than the wavelength, and a value for a range is a mean over photon energy.", "These are the figures of the magnetic order that is given, and can change much with that order. The plasma energy and colour can be far off if the moments are false.", "The lowest plasmon is taken as the first energy at which ε₁ rises through zero with an ε₂ under 2, or under 5 if that zero is sharp.", "The remaining notes are on the crystal's structure and ground state.", "r²SCAN puts the magnetic metals Cr, Fe and Co too low in energy beside many of their compounds, so one that has been made can seem unstable, most of all where that element is among its competing phases.", "r²SCAN can give a metal moments that are too large, or that the real one lacks, and can choose the wrong order."], "values": {"unscreened_plasma_energy_of_free_electrons_eV": 6.92, "least_unscreened_plasma_energy_over_polarisations_eV": 6.63, "polarisation_of_plasmon_and_onset": "none, as they are those of the mean ε", "lowest_plasmon_eV": null, "interband_onset_eV": null, "reflectance_percent": {"450 nm": 61, "550 nm": 66, "633 nm": 69, "650 nm": 69}, "permittivity_at_633_nm": {"ε1": -13, "ε2": 21}, "interband_ε2": {"0.5 eV": 34, "0.75 eV": 36, "1 eV": 35, "1.25 eV": 37, "1.5 eV": 33, "2 eV": 20, "3 eV": 12, "5 eV": 5.5}, "plasmonic_quality_−ε1/ε2_at_633_nm": 0.63, "colour_CIELAB": {"L*": 85, "a*": 0, "b*": 4, "C*": 4}, "sunlight_absorbed_by_an_opaque_piece_percent": 30, "daylight_through_a_10_nm_film_percent": 21, "width_of_hyperbolic_range_eV": 0.0, "absorption_of_a_small_sphere_in_water_um2_per_um3": {"400 to 700 nm": 15, "700 to 1350 nm": 3.6}, "mean_interband_ε2_from_800_to_2500_nm": 36}, "structure": {"cell": {"a": 2.64, "c": 3.765}, "sites": [["Co", "1a", 0, 0, 0], ["Pd", "1d", 0.5, 0.5, 0.5]], "relaxed_in": "r²SCAN", "starting_structure": "a calculated one from the Alexandria database"}, "ground_state": {"method": "r²SCAN", "program": "dft", "energy_above_hull_meV_per_atom": 78, "magnetic_order": "ferromagnetic"}, "notes_on_the_results": {"notes": ["The free electrons' plasma energy is 6.92 eV (7.1 across c and 6.6 along c). The mean ε₁ first rises through zero at 7.87 eV, but with an ε₂ of 2.5 that is too damped to count as a plasmon. With such a loss a zero counts only if its width is under a fifth of its energy, and this one's width is more than that energy. The mean ε has no plasmon up to 24 eV.", "The mean ε₂ of the transitions between bands is already over 1 at 0.3 eV, the lowest energy that is looked at, so no onset is given.", "At 633 nm, depending on the polarisation, it reflects 71% across c and 64% along c, a contrast of 6 points by the unrounded values.", "The absorption of a small sphere of it in water has no strong, clear peak between 0.5 and 5 eV, but rises to 98 μm² per μm³ by 5 eV. The sphere's plasmon needs ε₁ near −3.5 and a small ε₂.", "From 7.82 eV to 7.91 eV, ε₁ is negative for one polarisation and positive for another. But to count as hyperbolic it has to be larger in size than ε₂ in both, and no such range is 0.05 eV wide. Within that stretch it comes nearest at 7.86 eV, where ε is −0.02 + 2.5i across c and 0.02 + 2.6i along c."]}, "run_times": {"this_property": ["r²SCAN single point with independent-particle optics (2 atoms, 7,776 k-points, 20 empty bands, spin-polarised): 6.3 min on 4 vCPUs (AMD EPYC)."]}}